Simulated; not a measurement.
{"formula": "Al2GeO4F2", "space_group": "Pnma", "property": "point defect", "of": {"defect": "O vacancy", "site": ["O", "4c", 0.0345, 0.25, 0.2786]}, "method": {"name": "HSE06 supercell at one k-point, with the atoms held where r²SCAN left them after a search in PBEsol, and corrected for its size", "program": "VASP 6.6.1, with our DFT code for the band gap and the permittivities, and pydefect 0.10.1 for the correction", "known_error": "Seven anion vacancies' levels were 0.5 eV from measured ones on average."}, "notes": ["Only the nearest neighbours are listed, so longer bonds may be left out.", "The remaining notes are on the crystal's structure and ground state.", "The gap in r²SCAN is typically 20 to 30% too narrow, by our tests."], "caution": "Some of these results are doubtful; see the notes after them.", "values": {"host_band_gap_eV": 6.47, "stable_charges": [2, 0], "further_charges_may_be_stable": true, "transition_levels": [{"charges": "+2/0", "above_valence_band_eV": 2.52, "below_conduction_band_eV": 3.94}]}, "structure": {"cell": {"a": 8.988, "b": 8.529, "c": 4.758}, "sites": [["Al", "8d", 0.131, 0.082, 0.093], ["Ge", "4c", 0.4399, 0.25, 0.9003], ["O", "4c", 0.0345, 0.25, 0.2786], ["O", "4c", 0.2462, 0.25, 0.9563], ["O", "8d", 0.0088, 0.5838, 0.2063], ["F", "8d", 0.249, 0.5534, 0.8959]], "relaxed_in": "r²SCAN", "starting_structure": "a measured one from the Crystallography Open Database"}, "ground_state": {"method": "r²SCAN", "program": "our DFT code", "energy_above_hull_meV_per_atom": 0, "magnetic_order": "none"}, "notes_on_the_results": {"notes": ["Charges from +2 to 0 were calculated, in a supercell of 72 atoms whose images lie 9.5 Å apart. There, at one mean-value k-point, away from Γ, VASP relaxed ten defect structures with PBEsol, and then, with r²SCAN, the best at each charge that the defect held. A relaxation stops, often at its first step in the second functional, once it is predicted to gain under 4 meV more in the first or 8 meV in the second, and that gain is counted. One that runs out of steps may have up to 50 meV left. The size correction (after Kumagai and Oba) uses a static permittivity of 6.6 to 7.0 by axis. Of three sites it is on the one that is lowest at a charge of +2, by 0.28 and 0.47 eV in PBEsol. Its other charges were started only there, and on another site its levels may differ.", "VASP then ran HSE06 on three of the defect's structures and on the perfect cell, with the atoms held. Those are the states that were stable in r²SCAN or might become so, and the hybrid hasn't tested any other charge. The valence-band top is the perfect cell's highest level, moved by r²SCAN's step from its k-point to the true top, and the gap of 6.5 eV is HSE06's by our DFT code.", "As the Fermi level rises through the gap, the defect's charge goes from +2 to 0. (+2/0) lies 2.52 eV above the valence-band top and 3.94 eV below the conduction-band bottom. It takes more than one electron at once, but there the charge +1 lies 0.09 eV higher, so near that a negative U isn't shown. No negative state was found to be stable in the gap.", "Counting from the valence-band top, the study from r²SCAN's energies, in the same gap, has (+2/0) at 2.49 eV.", "At a charge of +2, one Ge atom nearby moves 1.2 Å away from the site, and then has 3 O at 1.75 Å. At a charge of 0, its nearest Ge (at first 1.75 Å away) moves about 0.35 Å inwards, and its 2 nearest Al (at first 1.89 Å away) move about 0.1 Å outwards.", "No run was made at a negative charge, since the search stops where PBEsol shows no level of the defect's own for more electrons, so such a state isn't ruled out.", "The study in r²SCAN has these doubts, which the hybrid hasn't tested. With the Fermi level at the valence-band top, F on O's site and a distant vacancy of F together cost 1.2 eV less, so there this vacancy may turn into such a pair.", "HSE06 often makes so wide a gap too narrow, by a few tenths of an eV or, in the widest, by over 2 eV, so levels may lie further from one edge or both than is given, and one just inside the true gap may be missed."]}, "run_times": {"this_property": ["Our DFT code, r²SCAN single point (36 atoms, 24 k-points): 13 s on 4 vCPUs (AMD EPYC).", "Our DFT code, HSE06 single point (36 atoms, 16 k-points): 64 s on 16 vCPUs (AMD EPYC).", "Our DFT code, r²SCAN single point with band energies (36 atoms, 54 k-points, bands at 4 k-points): 11 s on 16 vCPUs (AMD EPYC).", "Our DFT code, r²SCAN DFPT Γ-point phonons, permittivity and Born charges with their ground state (36 atoms, 24 k-points, further k-points of its own for the field's response): 81 s on 16 vCPUs (AMD EPYC).", "pydefect, finite-size charge corrections, 10 runs: 2 to 3 s each on 4 vCPUs (AMD EPYC), summing to 21 s.", "Its runs, timed or not, include those on the perfect crystal, and the semilocal search for the defect's structures."]}}